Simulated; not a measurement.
{"property": "capture of carriers at a defect's level", "host": "α-Al₂O₃", "formula": "Al2O3", "space_group": "R-3c", "defect": "As on a site of Al", "symbol": "As_Al", "level": "(-3/-4)", "method": "Every value is calculated by DFT, and not measured, in our plane-wave PAW DFT code. Each is under its method's name: the screened hybrid HSE06; DD-r²SCAN, which is r²SCAN with a share of 1/ε∞ = 0.322 of unscreened exact exchange; the middle-range hybrid HISS; or plain r²SCAN, whose gap is too narrow. The cell has 190 sites, on r²SCAN's lattice, with one mean-value k-point and smooth cutoffs centred on 510 eV (HSE06 and HISS) and 540 eV (DD-r²SCAN and r²SCAN). Each charge's start came from a search of many sites, shapes and spins in r²SCAN and HSE06. HSE06 relaxed those starts. To find two states that a downhill path joins, one charge's structure is then given the other charge and relaxed. Each method relaxed both states at those spins, and followed each along the line through the minima, with closed shells kept unpolarised. Lower electronic states were searched for at both minima's structures, and not at the other points. The points take a looser SCF tolerance than the default, which moved a test's energy by under 0.2 meV. Where the carrier leaves its orbital on the defect, the difference of the two curves is extended as a straight line. Levels have Kumagai and Oba's correction (Phys. Rev. B 89, 195205), and count from that method's own band edges. The ions beyond the cell are added, as a second vibration that a point charge displaces, to the relaxation energies, Huang–Rhys factors, light, barriers and cross-sections. Cross-sections follow Alkauskas, Yan and Van de Walle (Phys. Rev. B 90, 075202), on each method's anharmonic curves. All take HSE06's electron–phonon coupling with the bands within 26 meV of the edge, uncorrected for the cell's charge, and a point charge's Sommerfeld factor at HSE06's harmonic mean mass. That analysis is by our own code. There is no spin–orbit coupling, dispersion term, vibrational entropy or narrowing of the gap by vibrations.", "lab_check": {"result": "This kind missed most of the marks that were set before it was compared with measurements. Only its levels passed. The figures are HSE06's, mostly for Si, Ge and GaN, and no gate oxide or silicon nitride was checked.", "levels": "Passed in HSE06 and DD-r²SCAN, and missed in the other two. 55 of 57 were found, and missed by 0.13 eV on average (10% of the gap), and by up to 0.67. DD-r²SCAN's missed by 0.13, HISS's by 0.18 and r²SCAN's by 0.28. Differences within a host missed by 0.14 eV, which is 90% of their mean size, though those over 0.2 eV had the right sign in 93% of pairs. The only three in oxides (Ga₂O₃ and ZnO) were all about 0.4 eV too shallow (34 to 71% of their depth). HSE06's gaps of GaN and AlN are 8% too narrow, and the other hybrids' 5 to 16% too wide. Oxides' gaps may be further off.", "relaxation_energies": "Missed. 20 were too large by 0.17 eV on average (53% of the measured mean), as an offset and not a factor, and the other hybrids' were larger still. In GaN about 0.07 eV of that comes from how the measured ones are defined. Changes within a host were good to 28%, and those over 0.1 eV had the right sign in 96% of pairs. Ten phonon energies were 37% too low, largely as they leave out the ions beyond the cell.", "light": "Missed. All 16 energies were too low, by 0.45 eV on average (17%; DD-r²SCAN's missed by 12% and HISS's by 11%) and by up to 1.3 in ZnO, though changes over 0.2 eV within a host all had the right sign. Ten widths in GaN were within 11% on average, but their order was unreliable.", "cross_sections": "Missed badly. 30 of 44 got a value. The 16 that release under three times their relaxation energy were off by a median factor of 10, and by up to 10⁵. The other 14 were off by a median factor of about 6,000, and by up to 10¹⁰ or more, nearly all too low, as were all 7 at attractive centres.", "barriers": "Missed. The cross-sections' own had a value for only 11, which missed by 0.02 eV on average, or as much as their size. Of the 16 classical barriers on the curves, 8 were under 0.1 eV, and the rest were 0.12 to 2.3 eV. So a high barrier or a small cross-section here doesn't show that the real capture is slow."}, "known_error": "A random sample, of 69 levels of 25 defects, was repeated in HSE06 in a cell about twice as large, at one k-point. In gaps over 2 eV the levels moved by 0.3% of the gap on average, the relaxation energies by 1.5% of their mean and the barriers by 5% of theirs. In narrower gaps those were 1.3%, 7% and 27%, the last mostly in a few cases. Cross-sections typically moved under twofold, but at worst by over 10⁵ (in Ge). By the later, fuller set of those repeats, about one in nine distances between the minima, and one in seven Huang–Rhys factors, moved by 10% or more. Searching 26 crossings in all coordinates changed their barriers by about 20% of their mean, and lowered 5 by over 0.1 eV. In a small cell, VASP's HSE06 repeated 172 sums of the two relaxation energies to 0.3% of their mean in the wider gaps, and to 0.5% in the narrower. In one more it ended in another electronic state, and was 55% higher. A barrier that rests on an extended curve is rough. Searching 47 defects again, with three times the random moves, found a state that was over 0.1 eV lower at 5 of their 154 stable charges (3%), all in oxides.", "definitions": "Q is the mass-weighted distance along the straight line from the higher charge's minimum (x = 0) to the lower's (x = 1). A charge's relaxation energy is its energy at the other's structure above its own minimum. Its phonon energy is from the cell's curvature along Q about that minimum, and its Huang–Rhys factor counts the phonons in its relaxation. A barrier on the curves is the least classical energy at which the two states meet, with the carrier at its band's edge. Tunnelling or a crossing off the line can make a real activation energy far lower, and a repulsive centre's field adds to it. Marcus's is (released − λ)²/4λ, for the mean relaxation energy λ, where the two are within twofold. A capture is inverted if it releases more than the final charge's relaxation energy. Light's energies are vertical ones, between the level and that band's edge. They're given where they lie in the gap and both charges keep the carrier on the defect, and don't show that it glows. A width is at half height, for a Gaussian. It takes one vibration along the line for all those in the cell, and so is narrower than they would give wherever soft and stiff ones both take part. A cross-section is for direct capture by many phonons alone, into one final structure, and is the coefficient over √(3kT/m), with the density-of-states mass. It leaves out capture through excited or hydrogen-like states, other vibrations, Auger capture and light, so a real one can be far larger. The carrier is taken to be in its band, though many oxides trap holes by themselves. A host's atom between the sites, with an empty site beside it, has sometimes just swung aside by about 1 Å, with its bonds whole. A small v is a vacancy.", "notes_with_values_in_HSE06_unless_they_name_another_method": ["Some of these results are doubtful; see the notes after them."], "band_gap_eV": {"HSE06": 8.11, "DD-r²SCAN": 10.15, "HISS": 9.45, "r²SCAN": 7.15}, "level_above_valence_band_eV": {"HSE06": 6.67, "DD-r²SCAN": 7.7, "HISS": 7.28, "r²SCAN": 5.94}, "distance_between_the_minima_u½Å": {"HSE06": 5.21, "DD-r²SCAN": 5.69, "HISS": 5.58, "r²SCAN": 5.09}, "longest_move_of_an_atom_Å": {"HSE06": 0.55, "DD-r²SCAN": 0.58, "HISS": 0.57, "r²SCAN": 0.54}, "part_of_each_relaxation_energy_from_ions_beyond_the_cell_eV": 0.39, "states": [{"charge": -3, "net_spin_μB": 1, "structure_in_HSE06": "One O lies between the sites, with 2 Al at 1.75 to 1.97 Å, 1 As at 1.88 Å and 1 O at 2.22 Å. One As lies between the sites, with 2 O at 1.88 to 2.19 Å. A 6-fold site of Al is empty, 2.26 Å from the O and 1.00 Å from the As. A 4-fold site of O is empty, 1.01 Å from the O and 1.11 Å from the As. The two empty sites are 1.86 Å apart. Those two atoms are 1.88 Å apart.", "relaxation_energy_eV": {"HSE06": 1.61, "DD-r²SCAN": 1.63, "HISS": 1.67, "r²SCAN": 1.54}, "phonon_energy_meV": {"HSE06": 25, "DD-r²SCAN": 26, "HISS": 25, "r²SCAN": 24}, "Huang_Rhys_factor": {"HSE06": 53.0, "DD-r²SCAN": 52.0, "HISS": 54.0, "r²SCAN": 51.0}}, {"charge": -4, "net_spin_μB": 0, "structure_in_HSE06": "One O lies between the sites, with 2 Al at 1.74 to 1.81 Å, 1 As at 1.88 Å and 2 O at 2.25 to 2.27 Å. One As lies 0.76 Å from a 4-fold site of O, with 1 O at 1.88 Å and 3 Al at 2.34 to 2.43 Å. A 6-fold site of Al is empty, 2.47 Å from the O and 1.16 Å from the As. Those two atoms are 1.88 Å apart.", "relaxation_energy_eV": {"HSE06": 1.87, "DD-r²SCAN": 2.05, "HISS": 2.05, "r²SCAN": 1.84}, "phonon_energy_meV": {"HSE06": 35, "DD-r²SCAN": 37, "HISS": 37, "r²SCAN": 34}, "Huang_Rhys_factor": {"HSE06": 46.0, "DD-r²SCAN": 48.0, "HISS": 48.0, "r²SCAN": 46.0}}], "electron_capture": {"reaction": "As_Al(-3) + e⁻ → As_Al(-4)", "centre": "repulsive", "energy_released_eV": {"HSE06": 1.44, "DD-r²SCAN": 2.44, "HISS": 2.17, "r²SCAN": 1.21}, "barrier_on_the_curves_eV": {"HSE06": 0.04, "DD-r²SCAN": 0.05, "HISS": 0.0, "r²SCAN": 0.08}, "Marcus's_barrier_eV": {"HSE06": 0.01, "DD-r²SCAN": 0.05, "HISS": 0.01, "r²SCAN": 0.03}, "emitted_light_eV": {"DD-r²SCAN": 0.39, "HISS": 0.12}, "absorbed_light_that_frees_the_carrier_eV": {"HSE06": 3.05, "DD-r²SCAN": 4.08, "HISS": 3.83, "r²SCAN": 2.75}, "doubts_on_the_cross_section": "The coupling along the line is very weak, as it is where symmetry forbids it, so other vibrations, or a band just past the edge, may carry the capture. In HSE06, DD-r²SCAN and r²SCAN the curves cross close to the minimum at which the coupling was taken, where a coupling that is linear in the move vanishes, so the cross-section may be off tenfold or more, mostly by being too small. A point charge overstates the repulsion of so heavy or weakly screened a carrier.", "direct_multiphonon_cross_section_at_300_K_cm²": {"HSE06": 1.3e-23, "DD-r²SCAN": 7.1e-24, "r²SCAN": 7.4e-24}, "its_range_among_the_hybrids_in_decades": 0.3, "in_HSE06": {"coupling_eV_per_u½Å": 0.0034, "coupling_taken_at": "As_Al(-3)", "Sommerfeld_factor_at_300_K": 7.3e-06, "coefficient_at_300_K_cm³_per_s": 2.4e-16, "cross_section_cm²": {"150 K": "under 1e-24", "450 K": 9.5e-23}, "its_activation_energy_near_300_K_eV": 0.14}}, "hole_capture": {"reaction": "As_Al(-4) + h⁺ → As_Al(-3)", "centre": "attractive", "energy_released_eV": {"HSE06": 6.67, "DD-r²SCAN": 7.7, "HISS": 7.28, "r²SCAN": 5.94}, "barrier_rests_on_an_extended_curve_in": "HSE06, DD-r²SCAN, HISS and r²SCAN", "barrier_on_the_curves_eV": {"HSE06": "over 2.5", "DD-r²SCAN": "over 2.5", "HISS": "over 2.5", "r²SCAN": "over 2.5"}, "Marcus's_barrier_eV": {"HSE06": "over 2.5", "DD-r²SCAN": "over 2.5", "HISS": "over 2.5", "r²SCAN": "over 2.5"}, "emitted_light_eV": {"HSE06": 5.06, "DD-r²SCAN": 6.07, "HISS": 5.61, "r²SCAN": 4.4}, "absorbed_light_that_frees_the_carrier_eV": {"DD-r²SCAN": 9.76, "HISS": 9.33}, "doubts_on_the_cross_section": "In HSE06 the capture releases over three times its relaxation energy, where one vibration gives far too little, and other routes usually take over. The coupling along the line is very weak, as it is where symmetry forbids it, so other vibrations, or a band just past the edge, may carry the capture. An attractive centre often captures much faster through its hydrogen-like states.", "direct_multiphonon_cross_section_at_300_K_cm²": {"HSE06": "under 1e-24", "DD-r²SCAN": "under 1e-24", "HISS": "under 1e-24", "r²SCAN": "under 1e-24"}, "in_HSE06": {"coupling_eV_per_u½Å": 0.0018, "coupling_taken_at": "As_Al(-3)", "Sommerfeld_factor_at_300_K": 61.0}}, "agreement_between_methods": {"the_level_lies": {"in the gap's upper half": "HSE06, DD-r²SCAN, HISS and r²SCAN"}, "the_lower_barrier_on_the_curves_is": {"the electron's": "HSE06, DD-r²SCAN, HISS and r²SCAN"}, "the_electron's_capture_is": {"not inverted": "HSE06 and r²SCAN", "inverted": "DD-r²SCAN and HISS"}, "the_hole's_capture_is": {"inverted": "HSE06, DD-r²SCAN, HISS and r²SCAN"}, "range_of_λ_among_the_hybrids_as_percent_of_its_mean": 6}, "atoms_in_HSE06": {"orbital_that_takes_the_carrier": "By Löwdin's projections at x = 0.4 and one k-point, which can make like atoms differ, it has 58% on As1 (mostly p), 8% on O1 (mostly p) and 7% on O4 (mostly p), and 1% on the half of the atoms that is furthest from the defect.", "bonds_and_near_distances_that_change_most_Å_from_-3_to_-4": ["Al4–O1 2.506 → 1.806", "Al2–O1 1.968 → 2.579", "O12–Al4 2.093 → 2.447", "O3–As1 2.189 → 2.475", "O11–Al4 2.047 → 2.329", "O10–Al4 1.993 → 2.228"], "columns": "atom | place at x = 0, in Å from the defect's middle | move to x = 1, in Å | moments at x = 0 and 1, in μB | Bader charges likewise", "nearest_atoms": ["O1 | -1.09 -0.45 0.24 | -0.05 -0.51 0.20 | 0.07 0.00 | -1.57 -1.56", "As1 | 0.55 0.26 -0.34 | -0.35 -0.11 0.09 | 0.52 0.00 | -0.03 -0.74", "Al1 | -1.38 -1.44 -1.18 | 0.05 -0.04 -0.04 | 0.02 0.00 | 2.58 2.56", "Al2 | -1.29 1.34 1.02 | 0.14 0.20 0.02 | 0.04 0.00 | 2.57 2.52", "Al3 | -1.19 1.47 -1.69 | -0.11 -0.10 0.01 | 0.01 0.00 | 2.51 2.51", "O2 | 2.64 0.07 1.93 | 0.00 0.01 0.03 | 0.00 0.00 | -1.71 -1.71", "O3 | 2.18 1.71 -0.45 | -0.03 -0.05 0.02 | 0.03 0.00 | -1.67 -1.70", "O4 | 0.23 1.40 1.99 | 0.04 0.08 0.13 | 0.08 0.00 | -1.69 -1.72", "O5 | -2.35 0.11 1.98 | 0.04 0.14 -0.04 | 0.00 0.00 | -1.73 -1.73", "O6 | 0.39 -1.38 2.03 | 0.12 -0.04 0.07 | 0.00 0.00 | -1.71 -1.71", "O7 | 2.00 -1.81 -0.40 | -0.03 0.04 -0.01 | 0.01 0.00 | -1.71 -1.72", "O8 | -3.10 -1.51 -0.41 | -0.05 0.02 -0.07 | 0.00 0.00 | -1.73 -1.73", "Al4 | -1.29 -1.29 2.59 | 0.05 0.07 -0.36 | 0.00 0.00 | 2.59 2.58", "O9 | 0.17 -1.41 -2.58 | 0.01 -0.07 -0.10 | 0.06 0.00 | -1.73 -1.74", "O10 | -0.57 -0.08 4.00 | 0.03 0.02 -0.01 | 0.00 0.00 | -1.72 -1.72", "O11 | -2.77 -1.34 4.00 | 0.00 0.02 -0.02 | 0.00 0.00 | -1.73 -1.72", "O12 | -0.59 -2.63 4.04 | 0.03 -0.04 0.04 | 0.00 0.00 | -1.73 -1.72"]}, "curves_in_HSE06": {"columns": "x | Q in u½Å | the cell's energy in eV above its own minimum, of As_Al(-3) | of As_Al(-4). Brackets mark a point that the curve leaves out, as one charge's electrons are changing their state there or before it, and a dash one that wasn't obtained.", "points": ["-0.86 | -4.49 | 2.632 | (5.437)", "-0.67 | -3.51 | 1.436 | 4.047", "-0.48 | -2.49 | 0.638 | 2.983", "-0.30 | -1.58 | 0.226 | 2.285", "0.00 | 0.00 | 0.000 | 1.476", "0.20 | 1.04 | 0.066 | 1.089", "0.40 | 2.09 | 0.229 | 0.738", "0.60 | 3.13 | 0.466 | 0.403", "0.80 | 4.17 | 0.799 | 0.125", "1.00 | 5.21 | (1.216) | 0.000", "1.22 | 6.38 | (1.884) | 0.244", "1.34 | 6.98 | (2.492) | 0.633", "1.48 | 7.71 | (3.550) | 1.440", "1.61 | 8.40 | (4.975) | 2.640"]}, "host_crystal": {"primitive_cell_Å": ["-4.7596 0.0000 0.0000", "2.3798 -4.1219 0.0000", "-2.3798 1.3740 4.3321"], "supercell_matrix": [[-2, -3, -1], [0, 2, -1], [3, 0, -1]], "nearest_image_Å": 12.7, "means_over_directions_in_r²SCAN": {"optical_permittivity": 3.1, "static_permittivity": 10.1, "mean_longitudinal_optical_phonon_meV": 108}, "masses_of_one_band_and_valley_in_HSE06": {"electron": {"density_of_states": 0.38, "harmonic_mean": 0.38}, "hole": {"density_of_states": 2.1, "harmonic_mean": 0.9}}}, "notes_on_the_results": {"notes_with_values_in_HSE06_unless_they_name_another_method": ["This As_Al(-3) lies 0.64 eV above the lowest that was found at that charge, and so is metastable. The level between the two charges' lowest states is at 7.31 eV from the valence band's edge.", "As_Al(-3) is never the lowest charge (a negative U), by at least 0.19 eV: -2 and -4 are equal at 7.50 eV from the valence band's edge.", "In HSE06, DD-r²SCAN, HISS and r²SCAN the charge correction of As_Al(-4) is large or fits poorly, so the level is less sure.", "In HSE06, DD-r²SCAN, HISS and r²SCAN the carrier changes its orbital on the defect between the minima. The curves keep to one orbital, so barriers beyond that change are less sure."]}, "run_times": ["HSE06 relaxation and search for lower electronic states in our DFT code, 4 runs (190 atoms): 18 to 34 s each on one H100.", "HSE06 in our DFT code: both charges' relaxations, the points of both curves, and the searches for lower electronic states (190 atoms): 165 s on one H100.", "HSE06 relaxation of the perfect supercell, and band edges in the primitive cell, in our DFT code (190 atoms): 22 s on one H200.", "HSE06 electron–phonon couplings with the band edges in our DFT code (190 atoms): 110 s on one H100.", "DD-r²SCAN in our DFT code: both charges' relaxations, the points of both curves, and the searches for lower electronic states (190 atoms): 229 s on one H100.", "DD-r²SCAN relaxation of the perfect supercell, and band edges in the primitive cell, in our DFT code (190 atoms): 14 s on one H200.", "HISS in our DFT code: both charges' relaxations, the points of both curves, and the searches for lower electronic states (190 atoms): 224 s on one H100.", "HISS relaxation of the perfect supercell, and band edges in the primitive cell, in our DFT code (190 atoms): 28 s on one H200.", "r²SCAN in our DFT code: both charges' relaxations, the points of both curves, and the searches for lower electronic states (190 atoms): 1,079 s on 32 vCPUs (Intel Xeon).", "r²SCAN relaxation of the perfect supercell, and band edges in the primitive cell, in our DFT code (190 atoms): 12 s on 32 vCPUs (AMD EPYC)."]}